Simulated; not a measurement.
{"formula": "Y3Cu3Ga8", "space_group": "C2/m", "property": "Bader charges", "method": {"name": "r²SCAN, with Bader's analysis of the density", "program": "our DFT code", "known_error": "In our tests on over 100 crystals, our DFT code's and VASP's mean charges of an element differed by 0.01 e in the median, and by about 0.3 e at most, in perchlorates, where our DFT code's match a calculation with all the electrons."}, "notes": ["Sites are numbered by element in the order of the structure's list, and are given only where an element's atoms differ by 0.05 e or more.", "A Bader charge is not an oxidation state: in a salt it's usually smaller, and in an alloy it also counts how the atoms share the space.", "Our own script averages the atoms' charges, and gives any maximum of the density on a bond between two like atoms of a non-metal or metalloid to those atoms.", "Electrons between the atoms, as in an electride, count as an atom's unless the density has a maximum there."], "caution": "The crystal's structure or ground state is in some doubt; see the notes after the results.", "values": {"mean_charges_e": {"Y": 1.62, "Cu": -0.55, "Ga": -0.4}, "charges_of_unlike_sites_e": {"Cu1": -0.32, "Cu2": -0.66, "Ga1": -0.41, "Ga2": -0.38, "Ga3": -0.57, "Ga4": -0.26}, "mean_basin_volumes_Å3": {"Y": 15.6, "Cu": 16.4, "Ga": 18.6}}, "structure": {"cell": {"a": 15.521, "b": 4.173, "c": 9.519, "beta": 127.3}, "sites": [["Y", "2a", 0, 0, 0], ["Y", "4i", 0.3065, 0, 0.3143], ["Cu", "2c", 0, 0, 0.5], ["Cu", "4i", 0.345, 0, 0.7055], ["Ga", "4i", 0.1444, 0, 0.8626], ["Ga", "4i", 0.1487, 0, 0.4234], ["Ga", "4i", 0.3448, 0, 0.9594], ["Ga", "4i", 0.5004, 0, 0.3029]], "relaxed_in": "r²SCAN", "starting_structure": "a calculated one from the Alexandria database"}, "ground_state": {"method": "r²SCAN", "program": "our DFT code", "energy_above_hull_meV_per_atom": 58, "magnetic_order": "none"}, "notes_on_the_results": {"notes": ["The remaining notes are on the crystal's structure and ground state.", "Another structure of this formula, one built by analogy with a form of Lu₃Cu₃Ga₈, in space group Immm, lies 23 meV per atom below the crystal."]}, "run_times": {"this_property": ["Our DFT code, r²SCAN single point with Bader charges (14 atoms, 400 k-points): 29 s on 16 vCPUs (Intel Xeon)."]}}